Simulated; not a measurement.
{"formula": "Tl2HfBr4Cl2", "space_group": "C2/m", "property": "electric field gradients and quadrupole couplings", "method": {"name": "r²SCAN+rVV10", "program": "dft", "known_error": "In our tests on 74 crystals, 83 quadrupole couplings of various elements lay typically 10% from the measured ones, and within 25% four times in five, though small ones can be far off."}, "notes": ["The gradients are for atoms at rest. Vzz is the tensor's principal value of largest size. A coupling is the size of eQVzz/h, for the isotope's tabulated quadrupole moment Q (Stone, IAEA, INDC(NDS)-0833, 2021).", "Spin–orbit coupling is left out, which can move the gradients at and beside Tl and Hf. In our tests it moved some heavy elements' by next to nothing, and Bi's in Bi₂Se₃ by over half.", "We haven't compared a gradient at Tl with measurement, so the known error doesn't cover it.", "The remaining notes are on the crystal's structure and ground state.", "The gap of a halide in r²SCAN+rVV10 is typically 25 to 35% too narrow, by our tests."], "structure": {"cell": {"a": 12.177, "b": 7.383, "c": 7.535, "beta": 127.56}, "sites": [["Tl", "4i", 0.2477, 0, 0.731], ["Hf", "2a", 0, 0, 0], ["Br", "8j", 0.0318, 0.249, 0.7879], ["Cl", "4i", 0.2476, 0, 0.2996]], "relaxed_in": "r²SCAN+rVV10", "starting_structure": "a calculated one from the Alexandria database"}, "values": {"sites": {"Tl": {"Vzz_1e21_V_per_m2": -3.45, "asymmetry": 0.44}, "Hf": {"Vzz_1e21_V_per_m2": -14.2, "asymmetry": 0.13, "isotope": "177Hf", "quadrupole_coupling_size_MHz": 1156, "highest_NQR_line_MHz": 247}, "Br": {"Vzz_1e21_V_per_m2": 9.39, "asymmetry": 0.51, "isotope": "79Br", "quadrupole_coupling_size_MHz": 70.1, "highest_NQR_line_MHz": 36.5}, "Cl": {"Vzz_1e21_V_per_m2": 3.95, "asymmetry": 0.04, "Vzz_axis": "towards a neighbouring Hf", "isotope": "35Cl", "quadrupole_coupling_size_MHz": 7.8, "highest_NQR_line_MHz": 3.9}}}, "ground_state": {"method": "r²SCAN+rVV10", "program": "dft", "energy_above_hull_meV_per_atom": 0, "magnetic_order": "none"}, "notes_on_the_results": {"notes": ["By Löwdin's projections, Cl's p orbital along the axis of Vzz holds 1.75 electrons, and the two across it 1.82 each on average. These counts move charge from anions to cations, so they compare only between sites with like neighbours, and to about 0.03 electron. In our tests an imbalance of under 0.2 electron followed the gradient poorly."]}, "run_times": {"this_property": ["r²SCAN+rVV10 single point with electric field gradients (9 atoms, 144 k-points): 31 s on 4 vCPUs (Intel Xeon).", "r²SCAN+rVV10 single point (9 atoms, 144 k-points): 42 s on 4 vCPUs (Intel Xeon).", "Together these used 4.9 vCPU-minutes."]}}